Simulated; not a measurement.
{"property": "capture of carriers at a defect's level", "host": "monoclinic HfO₂", "formula": "HfO2", "space_group": "P2_1/c", "defect": "Sn on a site of Hf next to an interstitial O", "symbol": "Sn_Hf–O_i", "level": "(-2/-3)", "method": "Every value is calculated by DFT, and not measured, in our plane-wave PAW DFT code. Each is under its method's name: the screened hybrid HSE06; DD-r²SCAN, which is r²SCAN with a share of 1/ε∞ = 0.22 of unscreened exact exchange; the middle-range hybrid HISS; or plain r²SCAN, whose gap is too narrow. The cell has 144 sites, on r²SCAN's lattice, with one mean-value k-point and smooth cutoffs centred on 510 eV (HSE06 and HISS) and 540 eV (DD-r²SCAN and r²SCAN). Each charge's start came from a search of many sites, shapes and spins in r²SCAN and HSE06, on an earlier build. HSE06 relaxed those starts. To find two states that a downhill path joins, one charge's structure is then given the other charge and relaxed. Each method relaxed both states at those spins, and followed each along the line through the minima, with closed shells kept unpolarised. Lower electronic states were searched for at both minima's structures, and not at the other points. The points take a looser SCF tolerance than the default, which moved a test's energy by under 0.2 meV. Where the carrier leaves its orbital on the defect, the difference of the two curves is extended as a straight line. Levels have Kumagai and Oba's correction (Phys. Rev. B 89, 195205), and count from that method's own band edges. The ions beyond the cell are added, as a second vibration that a point charge displaces, to the relaxation energies, Huang–Rhys factors, light, barriers and cross-sections. Cross-sections follow Alkauskas, Yan and Van de Walle (Phys. Rev. B 90, 075202), on each method's anharmonic curves. All take HSE06's electron–phonon coupling with the bands within 26 meV of the edge, uncorrected for the cell's charge, and a point charge's Sommerfeld factor at HSE06's harmonic mean mass. That analysis is by our own code. There is no spin–orbit coupling, dispersion term, vibrational entropy or narrowing of the gap by vibrations.", "lab_check": {"result": "This kind missed most of the marks that were set before it was compared with measurements. Only its levels passed. The figures are HSE06's, mostly for Si, Ge and GaN, and no gate oxide or silicon nitride was checked.", "levels": "Passed in HSE06 and DD-r²SCAN, and missed in the other two. 55 of 57 were found, and missed by 0.13 eV on average (10% of the gap), and by up to 0.67. DD-r²SCAN's missed by 0.13, HISS's by 0.18 and r²SCAN's by 0.28. Differences within a host missed by 0.14 eV, which is 90% of their mean size, though those over 0.2 eV had the right sign in 93% of pairs. The only three in oxides (Ga₂O₃ and ZnO) were all about 0.4 eV too shallow (34 to 71% of their depth). HSE06's gaps of GaN and AlN are 8% too narrow, and the other hybrids' 5 to 16% too wide. Oxides' gaps may be further off.", "relaxation_energies": "Missed. 20 were too large by 0.17 eV on average (53% of the measured mean), as an offset and not a factor, and the other hybrids' were larger still. In GaN about 0.07 eV of that comes from how the measured ones are defined. Changes within a host were good to 28%, and those over 0.1 eV had the right sign in 96% of pairs. Ten phonon energies were 37% too low, largely as they leave out the ions beyond the cell.", "light": "Missed. All 16 energies were too low, by 0.45 eV on average (17%; DD-r²SCAN's missed by 12% and HISS's by 11%) and by up to 1.3 in ZnO, though changes over 0.2 eV within a host all had the right sign. Ten widths in GaN were within 11% on average, but their order was unreliable.", "cross_sections": "Missed badly. 30 of 44 got a value. The 16 that release under three times their relaxation energy were off by a median factor of 10, and by up to 10⁵. The other 14 were off by a median factor of about 6,000, and by up to 10¹⁰ or more, nearly all too low, as were all 7 at attractive centres.", "barriers": "Missed. The cross-sections' own had a value for only 11, which missed by 0.02 eV on average, or as much as their size. Of the 16 classical barriers on the curves, 8 were under 0.1 eV, and the rest were 0.12 to 2.3 eV. So a high barrier or a small cross-section here doesn't show that the real capture is slow."}, "known_error": "A random sample, of 69 levels of 25 defects, was repeated in HSE06 in a cell about twice as large, at one k-point. In gaps over 2 eV the levels moved by 0.3% of the gap on average, the relaxation energies by 1.5% of their mean and the barriers by 5% of theirs. In narrower gaps those were 1.3%, 7% and 27%, the last mostly in a few cases. Cross-sections typically moved under twofold, but at worst by over 10⁵ (in Ge). By the later, fuller set of those repeats, about one in nine distances between the minima, and one in seven Huang–Rhys factors, moved by 10% or more. Searching 26 crossings in all coordinates changed their barriers by about 20% of their mean, and lowered 5 by over 0.1 eV. In a small cell, VASP's HSE06 repeated 172 sums of the two relaxation energies to 0.3% of their mean in the wider gaps, and to 0.5% in the narrower. In one more it ended in another electronic state, and was 55% higher. A barrier that rests on an extended curve is rough. Searching 61 defects again, with three times the random moves, found a lower state at 7 of their 183 stable charges (4%).", "definitions": "Q is the mass-weighted distance along the straight line from the higher charge's minimum (x = 0) to the lower's (x = 1). A charge's relaxation energy is its energy at the other's structure above its own minimum. Its phonon energy is from the cell's curvature along Q about that minimum, and its Huang–Rhys factor counts the phonons in its relaxation. A barrier on the curves is the least classical energy at which the two states meet, with the carrier at its band's edge. Tunnelling or a crossing off the line can make a real activation energy far lower, and a repulsive centre's field adds to it. Marcus's is (released − λ)²/4λ, for the mean relaxation energy λ, where the two are within twofold. A capture is inverted if it releases more than the final charge's relaxation energy. Light's energies are vertical ones, between the level and that band's edge. They're given where they lie in the gap and both charges keep the carrier on the defect, and don't show that it glows. A width is at half height, for a Gaussian. It takes one vibration along the line for all those in the cell, and so is narrower than they would give wherever soft and stiff ones both take part. A cross-section is for direct capture by many phonons alone, into one final structure, and is the coefficient over √(3kT/m), with the density-of-states mass. It leaves out capture through excited or hydrogen-like states, other vibrations, Auger capture and light, so a real one can be far larger. The carrier is taken to be in its band, though many oxides trap holes by themselves. A host's atom between the sites, with an empty site beside it, has sometimes just swung aside by about 1 Å, with its bonds whole. A small v is a vacancy.", "notes_with_values_in_HSE06_unless_they_name_another_method": ["In this host HSE06 traps a hole with no defect, about 0.11 eV from its band's edge. So a defect binds one only by as much as its level is deeper than that.", "Some of these results are doubtful; see the notes after them."], "band_gap_eV": {"HSE06": 5.72, "DD-r²SCAN": 6.58, "HISS": 6.58, "r²SCAN": 4.59}, "level_above_valence_band_eV": {"HSE06": 5.11, "DD-r²SCAN": 5.67, "HISS": 5.89, "r²SCAN": 4.33}, "distance_between_the_minima_u½Å": {"HSE06": 2.29, "DD-r²SCAN": 2.42, "HISS": 2.42, "r²SCAN": 2.23}, "longest_move_of_an_atom_Å": {"HSE06": 0.21, "DD-r²SCAN": 0.23, "HISS": 0.24, "r²SCAN": 0.2}, "part_of_each_relaxation_energy_from_ions_beyond_the_cell_eV": 0.28, "states": [{"charge": -2, "net_spin_μB": 0, "structure_in_HSE06": "One Sn lies on a 7-fold site of Hf, with 7 O at 2.02 to 2.32 Å. One O lies between the sites, with 3 Hf at 2.06 to 2.18 Å and 5 O at 2.35 to 2.60 Å. Those two atoms are 3.27 Å apart. Of the host's other atoms, these have drawn together: Hf–O from 3.73 to 2.68 Å.", "relaxation_energy_eV": {"HSE06": 1.41, "DD-r²SCAN": 1.52, "HISS": 1.61, "r²SCAN": 1.29}, "phonon_energy_meV": {"HSE06": 47, "DD-r²SCAN": 47, "HISS": 49, "r²SCAN": 45}, "Huang_Rhys_factor": {"HSE06": 27.0, "DD-r²SCAN": 30.0, "HISS": 31.0, "r²SCAN": 26.0}}, {"charge": -3, "net_spin_μB": 1, "structure_in_HSE06": "One O lies between the sites, with 3 Hf at 2.08 to 2.61 Å, 1 Sn at 2.23 Å and 4 O at 2.37 to 2.58 Å. One Sn lies on a 7-fold site of Hf, with 7 O at 2.04 to 2.52 Å. One O lies between the sites, with 3 Hf at 2.04 to 2.22 Å and 5 O at 2.37 to 2.58 Å.", "relaxation_is_a_rough_one_from_an_extended_curve_in": "HSE06, DD-r²SCAN, HISS and r²SCAN", "relaxation_energy_eV": {"HSE06": 1.17, "DD-r²SCAN": 1.25, "HISS": 1.34, "r²SCAN": 0.96}, "phonon_energy_meV": {"HSE06": 38, "DD-r²SCAN": 38, "HISS": 39, "r²SCAN": 36}, "Huang_Rhys_factor": {"HSE06": 27.0, "DD-r²SCAN": 29.0, "HISS": 30.0, "r²SCAN": 22.0}}], "electron_capture": {"reaction": "Sn_Hf–O_i(-2) + e⁻ → Sn_Hf–O_i(-3)", "centre": "repulsive", "energy_released_eV": {"HSE06": 0.61, "DD-r²SCAN": 0.91, "HISS": 0.68, "r²SCAN": 0.25}, "barrier_rests_on_an_extended_curve_in": "HSE06, DD-r²SCAN and HISS", "barrier_on_the_curves_eV": {"HSE06": 0.08, "DD-r²SCAN": 0.03}, "Marcus's_barrier_eV": {"HSE06": 0.09, "DD-r²SCAN": 0.04, "HISS": 0.11, "r²SCAN": 0.17}, "absorbed_light_that_frees_the_carrier_eV": {"HSE06": 2.02, "DD-r²SCAN": 2.43, "HISS": 2.29, "r²SCAN": 1.54}, "direct_multiphonon_cross_section_at_300_K_cm²": {"HSE06": 6.2e-19, "DD-r²SCAN": 4.5e-18, "HISS": 3.7e-19, "r²SCAN": 2.7e-20}, "its_range_among_the_hybrids_in_decades": 1.1, "in_HSE06": {"coupling_eV_per_u½Å": 0.07, "coupling_taken_at": "Sn_Hf–O_i(-3)", "Sommerfeld_factor_at_300_K": 0.00016, "coefficient_at_300_K_cm³_per_s": 5.8e-12, "cross_section_cm²": {"150 K": 2.4e-20, "450 K": 3.3e-18}, "its_activation_energy_near_300_K_eV": 0.11}}, "hole_capture": {"reaction": "Sn_Hf–O_i(-3) + h⁺ → Sn_Hf–O_i(-2)", "centre": "attractive", "energy_released_eV": {"HSE06": 5.11, "DD-r²SCAN": 5.67, "HISS": 5.89, "r²SCAN": 4.33}, "barrier_on_the_curves_eV": {"HSE06": "over 2.5", "DD-r²SCAN": "over 2.5", "HISS": "over 2.5"}, "Marcus's_barrier_eV": {"HSE06": "over 2.5", "DD-r²SCAN": "over 2.5", "HISS": "over 2.5", "r²SCAN": 2.29}, "emitted_light_eV": {"HSE06": 3.7, "DD-r²SCAN": 4.15, "HISS": 4.28, "r²SCAN": 3.04}, "its_width_at_0_K_eV": {"HSE06": 0.61, "DD-r²SCAN": 0.63, "HISS": 0.65, "r²SCAN": 0.59}, "doubts_on_the_cross_section": "In HSE06 the capture releases over three times its relaxation energy, where one vibration gives far too little, and other routes usually take over. An attractive centre often captures much faster through its hydrogen-like states.", "direct_multiphonon_cross_section_at_300_K_cm²": {"HSE06": "under 1e-24", "DD-r²SCAN": "under 1e-24", "HISS": "under 1e-24", "r²SCAN": "under 1e-24"}, "in_HSE06": {"coupling_eV_per_u½Å": 0.013, "coupling_taken_at": "Sn_Hf–O_i(-3)", "Sommerfeld_factor_at_300_K": 45.0}}, "agreement_between_methods": {"the_level_lies": {"in the gap's upper half": "HSE06, DD-r²SCAN, HISS and r²SCAN"}, "the_lower_barrier_on_the_curves_is": {"the electron's": "HSE06, DD-r²SCAN, HISS and r²SCAN"}, "the_electron's_capture_is": {"not inverted": "HSE06, DD-r²SCAN, HISS and r²SCAN"}, "the_hole's_capture_is": {"inverted": "HSE06, DD-r²SCAN, HISS and r²SCAN"}, "range_of_λ_among_the_hybrids_as_percent_of_its_mean": 13}, "atoms_in_HSE06": {"orbital_that_takes_the_carrier": "By Löwdin's projections at x = 0.5 and one k-point, which can make like atoms differ, it has 45% on Sn1 (mostly s), 5% on O4 (mostly p) and 5% on O5 (mostly p), and 4% on the half of the atoms that is furthest from the defect.", "bonds_and_near_distances_that_change_most_Å_from_-2_to_-3": ["O4–Sn1 2.091 → 2.334", "O8–Sn1 2.322 → 2.515", "O5–Sn1 2.093 → 2.267", "Hf1–O11 2.512 → 2.665", "Hf5–O5 2.283 → 2.168", "O7–Sn1 2.262 → 2.371"], "columns": "atom | place at x = 0, in Å from the defect's middle | move to x = 1, in Å | moments at x = 0 and 1, in μB | Bader charges likewise", "nearest_atoms": ["Sn1 | -0.15 -0.04 -1.63 | 0.06 0.01 0.00 | 0.00 0.40 | 2.60 2.05", "O1 | 0.15 0.04 1.63 | -0.05 -0.01 -0.07 | 0.00 0.00 | -1.34 -1.34", "O2 | 1.46 -1.17 -1.18 | 0.13 0.01 0.02 | 0.00 0.07 | -1.34 -1.35", "O3 | 1.10 1.21 -2.63 | 0.02 0.05 -0.01 | 0.00 0.04 | -1.33 -1.33", "Hf1 | 1.95 -0.36 0.71 | -0.03 0.02 0.02 | 0.00 0.01 | 2.76 2.74", "O4 | -1.69 0.95 -0.62 | -0.12 0.12 0.12 | 0.00 0.08 | -1.39 -1.40", "O5 | -0.84 -1.50 -2.96 | -0.04 -0.11 -0.09 | 0.00 0.08 | -1.38 -1.39", "Hf2 | -0.48 1.98 1.10 | -0.02 0.02 -0.01 | 0.00 0.01 | 2.74 2.74", "O6 | 0.91 1.23 -0.25 | 0.08 0.10 0.04 | 0.00 0.06 | -1.34 -1.34", "Hf3 | -0.90 -0.06 3.53 | -0.02 0.00 0.00 | 0.00 0.00 | 2.76 2.76", "O7 | -1.33 1.00 -3.25 | -0.04 0.04 -0.06 | 0.00 0.04 | -1.40 -1.40", "O8 | -1.24 -1.64 -0.36 | -0.12 -0.10 0.06 | 0.00 0.05 | -1.39 -1.39", "O9 | -0.02 1.77 3.26 | 0.02 -0.03 -0.02 | 0.00 0.00 | -1.35 -1.35", "O10 | 1.23 -2.22 1.28 | -0.03 0.01 0.00 | 0.00 0.00 | -1.35 -1.35", "Hf4 | -2.79 -0.51 0.63 | 0.01 0.01 0.00 | 0.00 0.02 | 2.77 2.77", "Hf5 | 0.26 -3.10 -4.17 | -0.01 0.01 0.00 | 0.00 0.01 | 2.76 2.76", "O11 | 3.83 -1.63 -0.37 | 0.11 -0.04 -0.03 | 0.00 0.01 | -1.41 -1.40"]}, "curves_in_HSE06": {"columns": "x | Q in u½Å | the cell's energy in eV above its own minimum, of Sn_Hf–O_i(-2) | of Sn_Hf–O_i(-3). Brackets mark a point that the curve leaves out, as one charge's electrons are changing their state there or before it, and a dash one that wasn't obtained.", "points": ["-1.20 | -2.74 | 2.635 | –", "-0.92 | -2.09 | 1.429 | –", "-0.63 | -1.44 | 0.626 | –", "-0.33 | -0.76 | 0.163 | (1.199)", "0.00 | 0.00 | 0.000 | (0.823)", "0.25 | 0.57 | 0.082 | 0.497", "0.50 | 1.14 | 0.310 | 0.227", "0.75 | 1.71 | 0.666 | 0.057", "1.00 | 2.29 | 1.130 | 0.000", "1.39 | 3.18 | 2.039 | 0.137", "1.82 | 4.16 | 3.255 | 0.588", "2.28 | 5.22 | 4.752 | 1.383", "2.79 | 6.38 | 6.560 | 2.580"]}, "host_crystal": {"primitive_cell_Å": ["5.1136 0.0000 -0.0068", "0.0000 5.1816 0.0000", "-0.8647 0.0000 5.2237"], "supercell_matrix": [[-1, 2, -1], [1, 2, 1], [2, -1, -1]], "nearest_image_Å": 12.4, "means_over_directions_in_r²SCAN": {"optical_permittivity": 4.55, "static_permittivity": 17.6, "mean_longitudinal_optical_phonon_meV": 83}, "masses_of_one_band_and_valley_in_HSE06": {"electron": {"density_of_states": 1.6, "harmonic_mean": 1.3}, "hole": {"density_of_states": 3.1, "harmonic_mean": 2.7}}}, "notes_on_the_results": {"notes_with_values_in_HSE06_unless_they_name_another_method": ["This Sn_Hf–O_i(-3) lies 0.09 eV above the lowest that was found at that charge, and so is metastable. The level between the two charges' lowest states is at 5.02 eV from the valence band's edge.", "Sn_Hf–O_i(-3) is never the lowest charge (a negative U), by at least 0.36 eV: -2 and -4 are equal at 4.67 eV from the valence band's edge.", "In the search for starts this pair at -3 lay above its separated parts at every Fermi level, so there it isn't bound, and would last only while they can't move."]}, "run_times": ["HSE06 relaxation and search for lower electronic states in our DFT code, 4 runs (145 atoms): 32 to 37 s each on one H100.", "HSE06 in our DFT code: both charges' relaxations, the points of both curves, and the searches for lower electronic states (145 atoms): 216 s on one H100.", "HSE06 relaxation of the perfect supercell, and band edges in the primitive cell, in our DFT code (144 atoms): 19 s on one H200.", "HSE06 electron–phonon couplings with the band edges in our DFT code (145 atoms): 166 s on one H100.", "DD-r²SCAN in our DFT code: both charges' relaxations, the points of both curves, and the searches for lower electronic states (145 atoms): 275 s on one H100.", "DD-r²SCAN relaxation of the perfect supercell, and band edges in the primitive cell, in our DFT code (144 atoms): 17 s on one H200.", "HISS in our DFT code: both charges' relaxations, the points of both curves, and the searches for lower electronic states (145 atoms): 254 s on one H100.", "HISS relaxation of the perfect supercell, and band edges in the primitive cell, in our DFT code (144 atoms): 49 s on one H200.", "r²SCAN in our DFT code: both charges' relaxations, the points of both curves, and the searches for lower electronic states (145 atoms): 950 s on 32 vCPUs (Intel Xeon 6975P-C).", "r²SCAN relaxation of the perfect supercell, and band edges in the primitive cell, in our DFT code (144 atoms): 20 s on 32 vCPUs (AMD EPYC)."]}